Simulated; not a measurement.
{"formula": "Eu3AuO6", "space_group": "P-1", "property": "refractive index and optical absorption", "method": {"name": "r²SCAN by independent particles, moved to HSE06's gap, without excitons, local fields, phonons or spin–orbit coupling", "program": "dft", "known_error": "We have no test on magnets, and in our tests on 54 other crystals with direct gaps over 1.2 eV, it missed the refractive index measured below the gap by 3% on average."}, "notes": ["Spin–orbit coupling, which is left out, splits a partly filled f shell, and may change the gap and this spectrum markedly.", "The onsets share the error of HSE06's gap. We have no test on trivalent europium, whose empty 4f level may set the gap, and in our tests on three chalcogenides of divalent europium, whose gaps start from 4f levels, HSE06 was 1 to 1.5 eV narrower than the measured gap.", "Coordinates of k are in the reciprocal axes of the conventional cell.", "The remaining notes are on the crystal's structure and ground state.", "r²SCAN puts Eu's filled 4f levels too high, which narrows the gap of a compound of divalent Eu or closes it, and its volume can be 5% too small. It also binds trivalent Eu too weakly, by about 0.6 eV for each Eu atom beyond its usual error, in our test against measurement.", "Beside the open 4f shell of trivalent Ce, Eu or Yb, the gap in r²SCAN usually opens at the 4f levels, and was 4 to 8 times too narrow in our tests on five oxides.", "r²SCAN can choose the wrong magnetic order, or give one to a crystal that really has none."], "caution": "Some of these results are doubtful; see the notes after them.", "values": {"refractive_index_at_long_wavelengths": 2.2, "electronic_permittivity": 4.82, "refractive_index_at_589_nm": 2.31, "refractive_index_at_589_nm_by_polarisation": {"at 30° from a": 2.12, "at 21° from c": 2.35, "at 16° from b": 2.44}, "birefringence_at_long_wavelengths": 0.268, "birefringence_at_589_nm": 0.328, "abbe_number": 11, "onset_of_direct_absorption_at_1_per_μm_eV": 3.08, "onset_above_band_gap_eV": 0.06, "onset_of_direct_absorption_at_10_per_μm_eV": 3.08, "direct_absorption_at_589_nm_per_μm": 0, "efficiency_of_an_ideal_solar_cell_0.5_μm_thick_by_direct_absorption_percent": 3.7}, "structure": {"cell": {"a": 3.732, "b": 5.598, "c": 7.016, "alpha": 91.1, "beta": 103.29, "gamma": 90.82}, "sites": [["Eu", "1a", 0, 0, 0], ["Eu", "2i", 0.3867, 0.4741, 0.7313], ["Au", "1b", 0, 0, 0.5], ["O", "2i", 0.1269, 0.7884, 0.2943], ["O", "2i", 0.16, 0.2976, 0.3833], ["O", "2i", 0.4859, 0.7456, 0.9801]], "relaxed_in": "r²SCAN", "starting_structure": "a measured one from the Crystallography Open Database"}, "ground_state": {"method": "r²SCAN", "program": "dft", "energy_above_hull_meV_per_atom": 0, "magnetic_order": "ferromagnetic"}, "notes_on_the_results": {"notes": ["Every transition is moved up by 2.92 eV, which makes the least direct gap 3.08 eV, as in HSE06. The band gap in HSE06 is 3.01 eV, and without phonons nothing is absorbed between the two.", "The transition across r²SCAN's least direct gap, at a point near k = (0, 0.12, 0.21), is weak: its Kane energy 2|p|²/m is 0.02 eV, as a mean over polarisations. No transition at that point up to 3.0 eV higher has a mean Kane energy of 1 eV. But absorption is strong just above that gap, so the transition across the least direct gap doesn't describe the edge.", "The polarisations' onsets lie close together: their spread, from where one reaches 1 per μm to where all do, is 0.04 eV.", "Up to 10 eV, the mean ε₂, smoothed, has peaks of 3.5 at 3.7 eV and 6.1 at 8.9 eV.", "Sunlight (AM1.5G) offers 1.8 mA/cm² above the band gap of 3.01 eV, of which a film 500 nm thick on a mirror, with no reflection at its front, absorbs 1.5 by direct transitions. With only the radiative loss of a perfect absorber with that gap, a film's efficiency would be 3.7%. That is as uncertain as the absorption near the edge.", "The shift exceeds the gap that it corrects, so the strength of the absorption near the edge is uncertain. Where that absorption is strong, the index is uncertain too, even at long wavelengths. In a magnet one shift for all transitions is crude, and those within an ion's own shell, which colour many such crystals, are missing. If p, d or f levels of Au form a band edge, spin–orbit coupling mixes them, which can brighten a weak or forbidden transition, though not one that parity forbids. r²SCAN misplaces the f levels of Eu, so the transitions from or to them are unreliable.", "The remaining notes are on the crystal's structure and ground state.", "Its Eu has a moment of about 6 μB, which marks it as trivalent, or nearly so. The real trivalent ion has no moment in its ground state, since its orbital moment, which is left out here, cancels its spin. r²SCAN also puts its one empty majority-spin 4f level at or just above the Fermi level, which closes any real gap or makes it far too narrow."]}, "run_times": {"this_property": ["HSE06 single point with band energies (10 atoms, 54 k-points, bands at 10 k-points, spin-polarised): 41 s on 16 vCPUs (AMD EPYC).", "r²SCAN single point with independent-particle optics, 2 runs (10 atoms, 320 k-points, spin-polarised): 1.7 min (1 k-point for the optics, 49 empty bands) and 10 min (67 empty bands) on 16 vCPUs (AMD EPYC).", "Together these used 3.3 vCPU-hours."]}}